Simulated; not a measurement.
{"formula": "Cu3VS4", "space_group": "P-43m", "property": "refractive index and optical absorption", "method": {"name": "r²SCAN by independent particles, moved to HSE06's gap, without excitons, local fields, phonons or spin–orbit coupling", "program": "dft", "known_error": "In our tests on 54 crystals with direct gaps over 1.2 eV, it missed the refractive index measured below the gap by 3% on average, while Abbe numbers were about a quarter too high, and absorption near the edge was often only half the measured."}, "notes": ["The onsets share the error of HSE06's gap. In our tests on nine compounds of Cu with an early transition metal, HSE06 was usually too wide, by 0.3 eV on average, and in two such oxides of Ag it was within 0.25.", "Coordinates of k are in the reciprocal axes of the conventional cell.", "The remaining notes are on the crystal's structure and ground state.", "r²SCAN puts Cu's and Ag's filled d levels too high, so such a compound's gap is typically 0.6 to 1.1 eV too narrow, and can close."], "caution": "Some of these results are doubtful; see the notes after them.", "structure": {"cell": {"a": 5.377}, "sites": [["Cu", "3c", 0, 0.5, 0.5], ["V", "1b", 0.5, 0.5, 0.5], ["S", "4e", 0.2634, 0.2634, 0.2634]], "relaxed_in": "r²SCAN", "starting_structure": "a measured one from the Crystallography Open Database"}, "values": {"refractive_index_at_long_wavelengths": 2.66, "electronic_permittivity": 7.08, "refractive_index_at_589_nm": 3.03, "abbe_number": null, "onset_of_direct_absorption_at_1_per_μm_eV": 2.55, "onset_above_band_gap_eV": 0.51, "onset_of_direct_absorption_at_10_per_μm_eV": 2.71, "direct_absorption_at_589_nm_per_μm": 0, "efficiency_of_an_ideal_solar_cell_0.5_μm_thick_by_direct_absorption_percent": 9.2}, "measured": ["The measured optical gap is 1.3 eV, at an unstated temperature, by infrared absorption, taken here to be of the form with space group P-43m (quoted by Kehoe et al., Journal of Materials Chemistry C, 2015).", "A measured optical gap includes the effect of vibrations, which usually narrow it, by as much as 1 eV in the widest gaps. The exciton's binding lowers it too, and only some calculations include that. It can lie above a calculated one where the gap is indirect or forbidden, or where it is read from a Tauc plot, which depends on the kind of transition that is assumed."], "ground_state": {"method": "r²SCAN", "program": "dft", "energy_above_hull_meV_per_atom": 0, "magnetic_order": "none"}, "notes_on_the_results": {"notes": ["Every transition is moved up by 0.85 eV, which makes the least direct gap 2.38 eV, as in HSE06. The band gap in HSE06 is 2.04 eV, and without phonons nothing is absorbed between the two.", "The transition across r²SCAN's least direct gap, at a point near k = (0.5, 0.5, 0.16), is forbidden or nearly so: its Kane energy 2|p|²/m is under 0.01 eV. The first transition at that point whose mean Kane energy is 1 eV or more lies 2.52 eV higher.", "Up to 9 eV, the mean ε₂, smoothed, has 5 peaks, of which the lowest in energy and the most prominent are 8.7 at 2.9 eV, 11 at 3.4 eV, 9.9 at 4.2 eV and 8.4 at 6.8 eV.", "The index rises by 0.6659 from 656 to 486 nm, for an Abbe number of 3.1, which doesn't count, since the crystal absorbs at or near those wavelengths.", "Sunlight (AM1.5G) offers 13.8 mA/cm² above the band gap of 2.04 eV, of which a film 500 nm thick on a mirror, with no reflection at its front, absorbs 5.8. With only the radiative loss of a perfect absorber with that gap, a film's efficiency would be 9.2%. That counts only direct absorption. With so indirect a gap a real film also absorbs with a phonon's help, as silicon does, and could be far more efficient."]}, "run_times": {"this_property": ["HSE06 single point with band energies (8 atoms, 5×5×5 k-mesh, bands at 4 k-points): 50 s on 16 vCPUs (Intel Xeon).", "r²SCAN single point with independent-particle optics, 2 runs (8 atoms, 108 k-points): 7 s (1 k-point for the optics, 19 empty bands) and 70 s (36 empty bands) on 4 vCPUs.", "Together these used 18 vCPU-minutes."]}}